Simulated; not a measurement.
{"material": "amorphous Ge₀.₇B₀.₃O₁.₈₅ on Si", "family": "amorphous insulators on silicon, germanium and other cubic channels", "design": {"channel": "Si", "host": "Ge", "guest": "B", "share": 0.3, "nitrogen": 0}, "what": "one periodic stack of amorphous Ge₀.₇B₀.₃O₁.₈₅ and Si(001), with two interfaces", "formula": "B14Ge32O101Si88", "method": "A stack is periodic, with two abrupt interfaces on Si(001), and has no native oxide, interlayer, hydrogen or fixed charge. The insulator has just enough extra anions to take the electrons of the faces' cut bonds. The insulator was melted and quenched between the faces by the learned potential PET-MAD, with every mass set to 25 u, under restraints that keep the channel whole, its back bonds free of anions, the anions apart and the film unpolarised. Then r²SCAN relaxed it for up to about eight steps at one k-point, with the channel's inner planes held, and lined up the two sides by the potentials at their atoms. The insulator's edges are medians over 6 cells of the glass alone, which PET-MAD quenched and r²SCAN relaxed. They are from PBE0 with 1/ε∞ of exact exchange, in one snapshot of PET-MAD's zero-point and 300 K vibrations. The channel's edges are HSE06's at r²SCAN's lattice, with the valence edge raised as spin–orbit coupling raises r²SCAN's. The code is our DFT code, but for the channel's lattice and spin–orbit shift and the glass's ε∞, which are VASP's.", "check_against_measurements": {"summary": "This method failed its check, against internal photoemission from one group on 12 channels and photoemission from seven groups on silicon. Between channels, a change in the insulator's conduction edge over the channel's valence edge was 0.68 eV off (root mean square), where 0.5 was allowed and predicting no change gives 0.70. A change of insulator was 0.69 eV off for electrons, against 0.64, and 0.87 for holes, against 0.92. Without silica, both were about twice as far off as predicting no change. Against internal photoemission, the conduction edges of insulators other than silica lay 0.5 eV too low on silicon, on average, and 0.5 eV too high on germanium. Barriers for holes were 0.7 eV too high on average, and Al₂O₃'s and HfO₂'s on silicon 0.9 to 2.3 eV too high. Nine of the alloy channels weren't compared, SiGe among them. The channel's gap, which the barrier for electrons subtracts, is unchecked, as are the density, the permittivity and the bonds.", "properties": {}}, "caveats": ["The potential feels no long-range field, and it sets where the ions near the interface end up, and so the interface's dipole. Melting eight pairs again in r²SCAN moved their mean barriers by up to 0.7 eV, and the standard errors leave that out.", "A stack has a gap if r²SCAN gives it over 0.3 eV at its one k-point. The others are averaged in, and the mean is unsound if they are the majority.", "By our own rule, a cell is partly crystallised if its cations' strongest Bragg peak is over half a perfect crystal's. Glassy ones have 0.15 to 0.4 of it, and some lie between.", "The hybrid's gaps of these glasses can miss those of real films by about 2 eV either way. Silica's is 9.9 eV against a measured 8.9 (Afanas'ev and Stesmans, 2000)."], "this_stack": {"electron_barrier_ev": null, "hole_barrier_ev": null, "r2scan_gap_at_one_k_point_ev": 0.015}, "mean_of_all_stacks": {"electron_barrier_ev": null, "hole_barrier_ev": null, "percent_with_a_gap": 20.0}, "partly_crystallised": false, "strongest_bragg_peak_of_the_cations": 0.198, "mean_atom_of_the_channel_faces": {"bonds_to_insulator_anions": 2.188, "bonds_to_insulator_cations": 0.062, "bonds_along_the_face": 0.0, "share_with_under_four_bonds": 0.0}, "largest_force_left_ev_angstrom": 0.307, "quench_ps": 13.8, "structure_from_learned_potential": {"lattice_angstrom": [[10.88, 0.0, 0.0], [0.0, 10.88, 0.0], [0.0, 0.0, 33.732]], "sites_fractional": [["Si", 0.0248, 0.0284, 0.4019], ["Si", 0.2341, 0.2313, 0.3978], ["Si", 0.0177, 0.5328, 0.3961], ["Si", 0.2274, 0.7385, 0.3979], ["Si", 0.5446, 0.0165, 0.4015], ["Si", 0.741, 0.2402, 0.4075], ["Si", 0.5271, 0.5168, 0.4017], ["Si", 0.6892, 0.7327, 0.4375], ["Si", 0.125, 0.3788, 0.3597], ["Si", 0.3848, 0.1176, 0.3625], ["Si", 0.1232, 0.883, 0.36], ["Si", 0.3815, 0.6285, 0.3633], ["Si", 0.6341, 0.3762, 0.3627], ["Si", 0.8803, 0.1345, 0.3636], ["Si", 0.6546, 0.8551, 0.3641], ["Si", 0.865, 0.6454, 0.3594], ["Si", 0.9997, 0.2535, 0.3213], ["Si", 0.2548, 0.0016, 0.3216], ["Si", 0.0005, 0.7567, 0.3207], ["Si", 0.2563, 0.5036, 0.3222], ["Si", 0.5034, 0.2521, 0.323], ["Si", 0.756, 0.001, 0.324], ["Si", 0.5072, 0.7544, 0.3235], ["Si", 0.7523, 0.5036, 0.322], ["Si", 0.125, 0.125, 0.2822], ["Si", 0.375, 0.375, 0.2822], ["Si", 0.125, 0.625, 0.2822], ["Si", 0.375, 0.875, 0.2822], ["Si", 0.625, 0.125, 0.2822], ["Si", 0.875, 0.375, 0.2822], ["Si", 0.625, 0.625, 0.2822], ["Si", 0.875, 0.875, 0.2822], ["Si", 0.0, 0.0, 0.2419], ["Si", 0.25, 0.25, 0.2419], ["Si", 0.0, 0.5, 0.2419], ["Si", 0.25, 0.75, 0.2419], ["Si", 0.5, 0.0, 0.2419], ["Si", 0.75, 0.25, 0.2419], ["Si", 0.5, 0.5, 0.2419], ["Si", 0.75, 0.75, 0.2419], ["Si", 0.125, 0.375, 0.2016], ["Si", 0.375, 0.125, 0.2016], ["Si", 0.125, 0.875, 0.2016], ["Si", 0.375, 0.625, 0.2016], ["Si", 0.625, 0.375, 0.2016], ["Si", 0.875, 0.125, 0.2016], ["Si", 0.625, 0.875, 0.2016], ["Si", 0.875, 0.625, 0.2016], ["Si", 0.0, 0.25, 0.1613], ["Si", 0.25, 0.0, 0.1613], ["Si", 0.0, 0.75, 0.1613], ["Si", 0.25, 0.5, 0.1613], ["Si", 0.5, 0.25, 0.1613], ["Si", 0.75, 0.0, 0.1613], ["Si", 0.5, 0.75, 0.1613], ["Si", 0.75, 0.5, 0.1613], ["Si", 0.125, 0.125, 0.1209], ["Si", 0.375, 0.375, 0.1209], ["Si", 0.125, 0.625, 0.1209], ["Si", 0.375, 0.875, 0.1209], ["Si", 0.625, 0.125, 0.1209], ["Si", 0.875, 0.375, 0.1209], ["Si", 0.625, 0.625, 0.1209], ["Si", 0.875, 0.875, 0.1209], ["Si", 0.0005, 0.0029, 0.0805], ["Si", 0.249, 0.2461, 0.08], ["Si", 0.0008, 0.5036, 0.0785], ["Si", 0.2485, 0.7458, 0.0777], ["Si", 0.5041, 0.9986, 0.0797], ["Si", 0.7471, 0.2494, 0.0827], ["Si", 0.4948, 0.5042, 0.0781], ["Si", 0.7513, 0.7473, 0.0779], ["Si", 0.1184, 0.3655, 0.0398], ["Si", 0.3746, 0.1188, 0.0399], ["Si", 0.1243, 0.8801, 0.0391], ["Si", 0.3641, 0.6165, 0.0326], ["Si", 0.6363, 0.3814, 0.0415], ["Si", 0.8644, 0.1227, 0.0423], ["Si", 0.6212, 0.8705, 0.0373], ["Si", 0.8858, 0.6337, 0.0344], ["Si", 0.9619, 0.265, 0.0016], ["Si", 0.2709, 0.9801, 0.9986], ["Si", 0.9865, 0.7911, 0.9939], ["Si", 0.251, 0.4549, 0.9931], ["Si", 0.452, 0.2416, 0.9887], ["Si", 0.7666, 0.9821, 0.9988], ["Si", 0.4728, 0.7718, 0.9951], ["Si", 0.7744, 0.4826, 0.0004], ["O", 0.4678, 0.4889, 0.6941], ["O", 0.9774, 0.1183, 0.602], ["O", 0.7761, 0.2788, 0.4526], ["O", 0.8379, 0.6578, 0.8677], ["O", 0.1323, 0.1308, 0.4122], ["O", 0.9599, 0.3594, 0.8916], ["O", 0.6857, 0.524, 0.9642], ["O", 0.0673, 0.7747, 0.954], ["O", 0.0697, 0.9999, 0.7402], ["O", 0.5601, 0.7616, 0.4599], ["O", 0.711, 0.0487, 0.9602], ["Ge", 0.2884, 0.2791, 0.5989], ["Ge", 0.5392, 0.9123, 0.6961], ["O", 0.3057, 0.078, 0.7758], ["O", 0.2289, 0.4551, 0.717], ["Ge", 0.6793, 0.2891, 0.6562], ["O", 0.9313, 0.8917, 0.5125], ["Ge", 0.8167, 0.3002, 0.8826], ["O", 0.2747, 0.0105, 0.6933], ["Ge", 0.7908, 0.3196, 0.5042], ["O", 0.4276, 0.6321, 0.7682], ["O", 0.6999, 0.2823, 0.9189], ["O", 0.6117, 0.7962, 0.8572], ["Ge", 0.5694, 0.5805, 0.9341], ["O", 0.8291, 0.9796, 0.7424], ["Ge", 0.1189, 0.1426, 0.9332], ["O", 0.5096, 0.9707, 0.4445], ["B", 0.1408, 0.5443, 0.716], ["Ge", 0.9063, 0.5684, 0.4749], ["O", 0.2249, 0.0569, 0.9603], ["O", 0.4653, 0.9761, 0.6463], ["O", 0.5369, 0.0836, 0.7007], ["Ge", 0.6945, 0.4238, 0.7984], ["B", 0.3149, 0.7885, 0.4731], ["O", 0.2378, 0.6086, 0.8017], ["O", 0.9214, 0.259, 0.5272], ["O", 0.1782, 0.2758, 0.9147], ["O", 0.9502, 0.0532, 0.6666], ["O", 0.5401, 0.7269, 0.9541], ["O", 0.458, 0.4946, 0.5264], ["Ge", 0.4558, 0.0287, 0.798], ["B", 0.5932, 0.1498, 0.7333], ["O", 0.8891, 0.6453, 0.6884], ["O", 0.4307, 0.7854, 0.6973], ["O", 0.661, 0.6059, 0.7255], ["O", 0.3734, 0.2531, 0.6959], ["O", 0.0276, 0.5846, 0.815], ["O", 0.2729, 0.8174, 0.4356], ["O", 0.3022, 0.144, 0.6253], ["O", 0.3196, 0.6655, 0.4819], ["O", 0.9581, 0.4733, 0.4354], ["Ge", 0.6984, 0.7926, 0.6341], ["O", 0.0316, 0.5748, 0.9022], ["O", 0.7203, 0.8893, 0.4512], ["O", 0.076, 0.0363, 0.897], ["Ge", 0.6285, 0.14, 0.927], ["Ge", 0.6867, 0.6549, 0.8525], ["O", 0.8236, 0.6843, 0.4513], ["O", 0.8077, 0.1996, 0.6373], ["Ge", 0.3739, 0.1118, 0.671], ["B", 0.8019, 0.27, 0.7394], ["O", 0.6256, 0.5559, 0.8871], ["O", 0.9578, 0.97, 0.4388], ["B", 0.0396, 0.9307, 0.5283], ["O", 0.7142, 0.9806, 0.8127], ["Ge", 0.3362, 0.403, 0.6827], ["Ge", 0.9441, 0.025, 0.869], ["O", 0.9756, 0.016, 0.818], ["O", 0.4724, 0.4394, 0.4392], ["Ge", 0.0296, 0.1799, 0.5582], ["Ge", 0.3352, 0.5668, 0.884], ["B", 0.9274, 0.7263, 0.6027], ["O", 0.834, 0.809, 0.6074], ["O", 0.0091, 0.6954, 0.6313], ["O", 0.3507, 0.3479, 0.982], ["O", 0.6854, 0.8749, 0.6788], ["O", 0.5943, 0.045, 0.8865], ["Ge", 0.8429, 0.9949, 0.4806], ["Ge", 0.083, 0.6855, 0.5399], ["Ge", 0.9558, 0.7081, 0.8379], ["Ge", 0.2277, 0.9878, 0.7428], ["O", 0.1679, 0.4896, 0.9554], ["O", 0.2941, 0.4059, 0.6317], ["B", 0.9976, 0.6435, 0.6681], ["O", 0.873, 0.3771, 0.9853], ["O", 0.5875, 0.9239, 0.5095], ["Ge", 0.8567, 0.9402, 0.792], ["B", 0.4027, 0.3434, 0.453], ["O", 0.0577, 0.7975, 0.8666], ["B", 0.3614, 0.6099, 0.8031], ["O", 0.2253, 0.4584, 0.8718], ["O", 0.8725, 0.8849, 0.9836], ["O", 0.4332, 0.2779, 0.4855], ["O", 0.4842, 0.1724, 0.9474], ["Ge", 0.6874, 0.9382, 0.8624], ["O", 0.2997, 0.3088, 0.4325], ["Ge", 0.456, 0.8782, 0.5348], ["Ge", 0.4959, 0.3397, 0.5294], ["O", 0.4194, 0.5959, 0.8391], ["Ge", 0.1097, 0.7111, 0.9084], ["O", 0.6897, 0.584, 0.8059], ["O", 0.341, 0.8831, 0.4978], ["O", 0.5545, 0.4071, 0.772], ["O", 0.8015, 0.3699, 0.7633], ["Ge", 0.1062, 0.4268, 0.9075], ["O", 0.1583, 0.2762, 0.5671], ["O", 0.4268, 0.9716, 0.5761], ["O", 0.6954, 0.2191, 0.7207], ["O", 0.1252, 0.6317, 0.4065], ["O", 0.2136, 0.5986, 0.5533], ["O", 0.5906, 0.8596, 0.602], ["O", 0.1024, 0.587, 0.6801], ["O", 0.5793, 0.3029, 0.0039], ["O", 0.4246, 0.5157, 0.9251], ["Ge", 0.3583, 0.6178, 0.5307], ["B", 0.1211, 0.5925, 0.7885], ["Ge", 0.7477, 0.5691, 0.6836], ["O", 0.9943, 0.178, 0.9639], ["O", 0.4496, 0.7272, 0.5531], ["O", 0.0898, 0.5875, 0.7495], ["O", 0.1235, 0.842, 0.5401], ["O", 0.5559, 0.1407, 0.77], ["O", 0.7294, 0.3499, 0.8419], ["O", 0.8358, 0.9097, 0.882], ["O", 0.8086, 0.4799, 0.5034], ["O", 0.6759, 0.6359, 0.6413], ["B", 0.9082, 0.1286, 0.6363], ["O", 0.042, 0.628, 0.493], ["B", 0.5878, 0.8919, 0.4687], ["O", 0.4868, 0.9005, 0.7498], ["O", 0.6419, 0.607, 0.4123], ["B", 0.4932, 0.9363, 0.6086], ["O", 0.8398, 0.1454, 0.8724], ["O", 0.9133, 0.2204, 0.7299], ["Ge", 0.9419, 0.0657, 0.7179], ["O", 0.8912, 0.7847, 0.7967], ["O", 0.4242, 0.2774, 0.5701], ["O", 0.9456, 0.6741, 0.566], ["O", 0.6522, 0.2986, 0.5297], ["B", 0.3919, 0.8217, 0.7348], ["O", 0.6349, 0.1349, 0.4055], ["O", 0.7773, 0.4169, 0.6727], ["O", 0.0753, 0.0532, 0.5298], ["O", 0.3701, 0.8763, 0.983], ["O", 0.2736, 0.8299, 0.748], ["Ge", 0.5246, 0.5341, 0.7411], ["O", 0.2694, 0.705, 0.9019]]}, "structure_after_r2scan": {"lattice_angstrom": [[10.88, 0.0, 0.0], [0.0, 10.88, 0.0], [0.0, 0.0, 33.732]], "sites_fractional": [["Si", 0.0296, 0.0242, 0.4038], ["Si", 0.2284, 0.2324, 0.3983], ["Si", 0.0027, 0.5395, 0.4001], ["Si", 0.2195, 0.7356, 0.4025], ["Si", 0.5435, 0.9998, 0.402], ["Si", 0.7304, 0.2282, 0.4104], ["Si", 0.5259, 0.5157, 0.4048], ["Si", 0.6743, 0.6986, 0.4561], ["Si", 0.1144, 0.3827, 0.3618], ["Si", 0.3831, 0.1144, 0.3641], ["Si", 0.1249, 0.8797, 0.3604], ["Si", 0.3778, 0.628, 0.3659], ["Si", 0.6323, 0.3733, 0.3645], ["Si", 0.8783, 0.1305, 0.3656], ["Si", 0.6556, 0.8556, 0.361], ["Si", 0.8517, 0.6565, 0.3623], ["Si", 0.9968, 0.2521, 0.3225], ["Si", 0.2543, 0.0008, 0.322], ["Si", 0.9978, 0.7531, 0.3219], ["Si", 0.2527, 0.5019, 0.3238], ["Si", 0.5015, 0.2497, 0.3241], ["Si", 0.7569, 0.0032, 0.323], ["Si", 0.5032, 0.7512, 0.3237], ["Si", 0.7528, 0.5035, 0.3236], ["Si", 0.125, 0.125, 0.2822], ["Si", 0.375, 0.375, 0.2822], ["Si", 0.125, 0.625, 0.2822], ["Si", 0.375, 0.875, 0.2822], ["Si", 0.625, 0.125, 0.2822], ["Si", 0.875, 0.375, 0.2822], ["Si", 0.625, 0.625, 0.2822], ["Si", 0.875, 0.875, 0.2822], ["Si", 0.0, 0.0, 0.2419], ["Si", 0.25, 0.25, 0.2419], ["Si", 0.0, 0.5, 0.2419], ["Si", 0.25, 0.75, 0.2419], ["Si", 0.5, 0.0, 0.2419], ["Si", 0.75, 0.25, 0.2419], ["Si", 0.5, 0.5, 0.2419], ["Si", 0.75, 0.75, 0.2419], ["Si", 0.125, 0.375, 0.2016], ["Si", 0.375, 0.125, 0.2016], ["Si", 0.125, 0.875, 0.2016], ["Si", 0.375, 0.625, 0.2016], ["Si", 0.625, 0.375, 0.2016], ["Si", 0.875, 0.125, 0.2016], ["Si", 0.625, 0.875, 0.2016], ["Si", 0.875, 0.625, 0.2016], ["Si", 0.0, 0.25, 0.1613], ["Si", 0.25, 0.0, 0.1613], ["Si", 0.0, 0.75, 0.1613], ["Si", 0.25, 0.5, 0.1613], ["Si", 0.5, 0.25, 0.1613], ["Si", 0.75, 0.0, 0.1613], ["Si", 0.5, 0.75, 0.1613], ["Si", 0.75, 0.5, 0.1613], ["Si", 0.125, 0.125, 0.1209], ["Si", 0.375, 0.375, 0.1209], ["Si", 0.125, 0.625, 0.1209], ["Si", 0.375, 0.875, 0.1209], ["Si", 0.625, 0.125, 0.1209], ["Si", 0.875, 0.375, 0.1209], ["Si", 0.625, 0.625, 0.1209], ["Si", 0.875, 0.875, 0.1209], ["Si", 0.9989, 0.0033, 0.0812], ["Si", 0.2466, 0.248, 0.0805], ["Si", 0.0003, 0.5036, 0.0786], ["Si", 0.2476, 0.7476, 0.079], ["Si", 0.5004, 0.0015, 0.0802], ["Si", 0.7488, 0.2493, 0.085], ["Si", 0.4941, 0.5051, 0.0794], ["Si", 0.7507, 0.7485, 0.0788], ["Si", 0.1177, 0.3664, 0.0398], ["Si", 0.3696, 0.1216, 0.0403], ["Si", 0.1214, 0.8792, 0.0407], ["Si", 0.3641, 0.6195, 0.0354], ["Si", 0.6353, 0.3791, 0.0459], ["Si", 0.8611, 0.1227, 0.0444], ["Si", 0.6192, 0.8722, 0.0397], ["Si", 0.8832, 0.6348, 0.0354], ["Si", 0.9582, 0.2638, 0.0042], ["Si", 0.2668, 0.9796, 0.0003], ["Si", 0.982, 0.794, 0.9949], ["Si", 0.255, 0.4648, 0.9969], ["Si", 0.4544, 0.2485, 0.9909], ["Si", 0.7601, 0.9849, 0.0014], ["Si", 0.472, 0.7731, 0.9989], ["Si", 0.7689, 0.4806, 0.0034], ["O", 0.4293, 0.469, 0.6977], ["O", 0.9718, 0.0948, 0.6046], ["O", 0.7622, 0.2748, 0.4552], ["O", 0.8403, 0.7146, 0.8632], ["O", 0.1311, 0.1307, 0.4163], ["O", 0.9671, 0.3492, 0.9005], ["O", 0.6653, 0.5139, 0.9708], ["O", 0.0601, 0.7829, 0.9543], ["O", 0.0891, 0.0438, 0.7485], ["O", 0.5442, 0.7389, 0.4752], ["O", 0.6964, 0.049, 0.9638], ["Ge", 0.2549, 0.2714, 0.5933], ["Ge", 0.5775, 0.9171, 0.7103], ["O", 0.3453, 0.1076, 0.7634], ["O", 0.1949, 0.368, 0.7115], ["Ge", 0.6818, 0.2734, 0.6565], ["O", 0.9285, 0.8773, 0.5136], ["Ge", 0.8238, 0.3127, 0.8809], ["O", 0.2543, 0.008, 0.688], ["Ge", 0.7751, 0.289, 0.5078], ["O", 0.3978, 0.613, 0.7683], ["O", 0.7217, 0.2753, 0.9202], ["O", 0.609, 0.8085, 0.8676], ["Ge", 0.5725, 0.588, 0.9361], ["O", 0.8472, 0.0059, 0.7455], ["Ge", 0.1159, 0.1503, 0.9374], ["O", 0.5015, 0.9354, 0.4422], ["B", 0.1266, 0.4695, 0.7221], ["Ge", 0.906, 0.5378, 0.4859], ["O", 0.2171, 0.0495, 0.9614], ["O", 0.4788, 0.0068, 0.6448], ["O", 0.5926, 0.0754, 0.7109], ["Ge", 0.6941, 0.4463, 0.8], ["B", 0.3036, 0.7857, 0.479], ["O", 0.2181, 0.6156, 0.8082], ["O", 0.8775, 0.1868, 0.5303], ["O", 0.1798, 0.2926, 0.9324], ["O", 0.9727, 0.0703, 0.6727], ["O", 0.5411, 0.73, 0.9583], ["O", 0.4632, 0.4965, 0.5345], ["Ge", 0.4612, 0.0533, 0.8005], ["B", 0.6294, 0.1497, 0.7422], ["O", 0.8741, 0.6144, 0.702], ["O", 0.4431, 0.8258, 0.7012], ["O", 0.6272, 0.601, 0.7251], ["O", 0.3957, 0.2268, 0.6793], ["O", 0.0086, 0.5722, 0.8159], ["O", 0.2598, 0.8107, 0.4415], ["O", 0.2491, 0.1283, 0.6166], ["O", 0.3059, 0.664, 0.4901], ["O", 0.9458, 0.4748, 0.4396], ["Ge", 0.7081, 0.7994, 0.6378], ["O", 0.0213, 0.5757, 0.9071], ["O", 0.7092, 0.847, 0.4513], ["O", 0.0783, 0.0687, 0.8952], ["Ge", 0.6306, 0.1459, 0.9282], ["Ge", 0.6895, 0.6733, 0.8552], ["O", 0.7877, 0.6421, 0.4797], ["O", 0.83, 0.2113, 0.6431], ["Ge", 0.345, 0.0919, 0.6562], ["B", 0.8178, 0.2961, 0.7449], ["O", 0.6636, 0.5765, 0.8949], ["O", 0.9701, 0.9511, 0.4398], ["B", 0.0369, 0.9112, 0.5303], ["O", 0.7322, 0.9513, 0.8151], ["Ge", 0.3185, 0.3671, 0.6786], ["Ge", 0.945, 0.0538, 0.8682], ["O", 0.9906, 0.0062, 0.8214], ["O", 0.472, 0.4435, 0.4437], ["Ge", 0.011, 0.1539, 0.5588], ["Ge", 0.3306, 0.5687, 0.8856], ["B", 0.9378, 0.7154, 0.6153], ["O", 0.8512, 0.8074, 0.6154], ["O", 0.0005, 0.681, 0.6483], ["O", 0.3678, 0.3688, 0.9879], ["O", 0.7067, 0.863, 0.6861], ["O", 0.6006, 0.0598, 0.8855], ["Ge", 0.8458, 0.975, 0.4782], ["Ge", 0.0861, 0.6666, 0.5482], ["Ge", 0.9691, 0.7171, 0.8334], ["Ge", 0.2424, 0.0132, 0.7395], ["O", 0.1776, 0.5114, 0.9592], ["O", 0.2655, 0.3894, 0.6294], ["B", 0.9835, 0.6138, 0.682], ["O", 0.8693, 0.377, 0.9888], ["O", 0.5844, 0.9291, 0.5084], ["Ge", 0.8762, 0.9407, 0.7917], ["B", 0.3925, 0.3505, 0.4539], ["O", 0.069, 0.7939, 0.866], ["B", 0.343, 0.6058, 0.8051], ["O", 0.2209, 0.4564, 0.8769], ["O", 0.8672, 0.8879, 0.9872], ["O", 0.407, 0.2861, 0.4878], ["O", 0.4878, 0.1901, 0.9479], ["Ge", 0.696, 0.9447, 0.8658], ["O", 0.2959, 0.3205, 0.4302], ["Ge", 0.4581, 0.8793, 0.5361], ["Ge", 0.4786, 0.3379, 0.531], ["O", 0.4092, 0.5949, 0.8399], ["Ge", 0.1046, 0.7114, 0.9096], ["O", 0.6779, 0.606, 0.8084], ["O", 0.3344, 0.8824, 0.5025], ["O", 0.5533, 0.4091, 0.7764], ["O", 0.8111, 0.3992, 0.7678], ["Ge", 0.1062, 0.4341, 0.9144], ["O", 0.1206, 0.2745, 0.5637], ["O", 0.4407, 0.9787, 0.5764], ["O", 0.7152, 0.2363, 0.7296], ["O", 0.1146, 0.6326, 0.4125], ["O", 0.2225, 0.5908, 0.5627], ["O", 0.6096, 0.8785, 0.6063], ["O", 0.0832, 0.5466, 0.6937], ["O", 0.585, 0.2876, 0.0105], ["O", 0.4356, 0.5176, 0.9222], ["Ge", 0.3611, 0.6196, 0.5371], ["B", 0.1139, 0.5589, 0.7942], ["Ge", 0.7285, 0.5655, 0.6862], ["O", 0.9874, 0.1677, 0.9683], ["O", 0.4505, 0.7333, 0.5588], ["O", 0.1101, 0.4912, 0.761], ["O", 0.1179, 0.8235, 0.5445], ["O", 0.5884, 0.1448, 0.7792], ["O", 0.7325, 0.3932, 0.847], ["O", 0.8372, 0.9568, 0.8918], ["O", 0.8453, 0.4291, 0.5176], ["O", 0.6761, 0.6433, 0.6435], ["B", 0.9212, 0.1292, 0.6402], ["O", 0.0406, 0.6001, 0.5034], ["B", 0.5782, 0.8722, 0.4705], ["O", 0.5117, 0.8923, 0.7606], ["O", 0.6383, 0.6063, 0.4194], ["B", 0.5087, 0.954, 0.6093], ["O", 0.8548, 0.1795, 0.8544], ["O", 0.9325, 0.2518, 0.7359], ["Ge", 0.961, 0.0979, 0.7228], ["O", 0.931, 0.7903, 0.7884], ["O", 0.3979, 0.2691, 0.5692], ["O", 0.9627, 0.6547, 0.5805], ["O", 0.6317, 0.2874, 0.5315], ["B", 0.4063, 0.8464, 0.74], ["O", 0.6279, 0.1202, 0.413], ["O", 0.7515, 0.4144, 0.6743], ["O", 0.0771, 0.0321, 0.5333], ["O", 0.3692, 0.8773, 0.987], ["O", 0.2896, 0.8608, 0.7534], ["Ge", 0.4993, 0.5183, 0.7418], ["O", 0.2657, 0.7024, 0.9063]]}, "definitions": "The barrier for holes is the channel's valence edge less the insulator's, and that for electrons is the insulator's conduction edge less the channel's. By our own rule, the glass's valence edge passes over one filled level for every 20 anions, which in oxides usually puts it 0.2 to 0.7 eV under the highest, and with nitrogen can put it further. Its conduction edge passes over up to as many empty levels that are spread over fewer than ten atoms.", "notes_on_the_results": {"why_null": "Most of this design's stacks have no gap, so charge can cross their interfaces and pin the line-up. The mean barriers are left null, as are those of each stack with no gap."}, "run_times": ["r²SCAN and HSE06 on the channel's crystal in our DFT code (8 atoms): 26 s on 16 vCPUs (Intel Xeon).", "melt, quench and vibrations of the glass with PET-MAD, 6 runs (114 atoms): 2,451 to 2,650 s each on 4 vCPUs (AMD EPYC).", "r²SCAN relaxation of the glass in our DFT code, 6 runs (114 atoms): 265 to 439 s each on 16 vCPUs (AMD EPYC, Intel Xeon).", "levels of the glass in our DFT code, once with HSE06 and twice with dielectric-dependent PBE0, 6 runs (114 atoms): 340 to 924 s each on 16 vCPUs (AMD EPYC, Intel Xeon).", "melt and quench of the insulator on the channel with PET-MAD, 10 runs (235 atoms): 533 to 1,844 s each on 16 vCPUs (AMD EPYC, Intel Xeon).", "r²SCAN relaxation of the stack in our DFT code, 10 runs (235 atoms): 141 to 675 s each on 16 vCPUs (AMD EPYC, Intel Xeon)."]}